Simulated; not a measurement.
{"formula": "Ba7Au4Zn", "space_group": "Cm", "property": "Bader charges", "method": {"name": "r²SCAN, with Bader's analysis of the density", "program": "our DFT code", "known_error": "In our tests on over 100 crystals, our DFT code's and VASP's mean charges of an element differed by 0.01 e in the median, and by about 0.3 e at most, in perchlorates, where our DFT code's match a calculation with all the electrons."}, "notes": ["Sites are numbered by element in the order of the structure's list, and are given only where an element's atoms differ by 0.05 e or more.", "A Bader charge is not an oxidation state: in a salt it's usually smaller, and in an alloy it also counts how the atoms share the space.", "Our own script averages the atoms' charges, and gives any maximum of the density on a bond between two like atoms of a non-metal or metalloid to those atoms.", "The values leave out spin–orbit coupling."], "caution": "Some of these results are doubtful; see the notes after them.", "values": {"mean_charges_e": null}, "structure": {"cell": {"a": 15.758, "b": 4.565, "c": 14.225, "beta": 103.84}, "sites": [["Ba", "2a", 0, 0, 0], ["Ba", "2a", 0.0814, 0, 0.574], ["Ba", "2a", 0.2877, 0, 0.4324], ["Ba", "2a", 0.3887, 0, 0.7367], ["Ba", "2a", 0.5398, 0, 0.2796], ["Ba", "2a", 0.6964, 0, 0.8369], ["Ba", "2a", 0.7776, 0, 0.1392], ["Au", "2a", 0.0423, 0, 0.7876], ["Au", "2a", 0.1562, 0, 0.2072], ["Au", "2a", 0.3403, 0, 0.968], ["Au", "2a", 0.7425, 0, 0.6074], ["Zn", "2a", 0.9228, 0, 0.3691]], "relaxed_in": "r²SCAN", "starting_structure": "a calculated one from the Alexandria database"}, "ground_state": {"method": "r²SCAN", "program": "our DFT code", "energy_above_hull_meV_per_atom": 46, "magnetic_order": "ferromagnetic", "kind_of_order_is_decided_in_this_method": false}, "notes_on_the_results": {"notes": ["A run for this analysis departs from the ground state's: a moment differs by 0.15 μB. So one of the two isn't converged, or they are in different states. For that reason its figures, which follow, don't count as the crystal's values.", "Bader charges, in e, as each element's mean: Ba +1.09, Au −1.57 and Zn −1.38.", "Where an element's atoms differ, their charges by site are: Ba1 +1.06, Ba2 +1.06, Ba3 +1.09, Ba4 +1.14, Ba5 +1.05, Ba6 +1.13, Ba7 +1.13, Au1 −1.52, Au2 −1.54, Au3 −1.61 and Au4 −1.61.", "The atoms' regions have mean volumes, in Å³, of: Ba 35.9, Au 48.7 and Zn 50.7.", "The remaining notes are on the crystal's structure and ground state.", "The magnetic order is undecided, since no order with opposed spins was tried. DFT often gives a metal weak moments that the real one lacks, so this one's may not be real."]}, "run_times": {"this_property": ["Our DFT code, r²SCAN single point with Bader charges, 2 runs (12 atoms, 225 k-points, spin-polarised): 7.4 to 9.2 min each on 16 vCPUs (AMD EPYC)."]}}